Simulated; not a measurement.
{"fragment": "SiH3SiHSiH3", "formula": "Si3H7", "covered_by": "CH3*, 6 in the cell, or 4.8 a nm²", "face": "tetragonal WSi₂(112)", "about": "Part of a network of reactions for the thermal atomic layer deposition of WSi2 on itself. The slab was cut from the crystal at rev-vdW-DF2's lattice (a = 3.226, c = 7.858 Å), and is 8.4 Å thick, with its lowest 57% of atoms held and Si outermost. In rev-vdW-DF2 it had the lowest surface energy of 19 endings of 9 low-index faces that aren't polar, each in its smallest cell, at chemical potentials midway between those of the film's equilibria with its two neighbouring solids. In rev-vdW-DF2's tests of this slab with Cl, CO and an adatom, a finer k-mesh than the energies' moved an energy of adsorption by up to 0.005 eV (0.3%), a wider cell (where the site was the same) by 0.04 eV (2.4%), and more held layers by 0.09 eV (5.5%), where the percentages are of those energies' mean size. Its outer atoms shift off their symmetric places, in patterns that lie within 0.02 eV a cell of one another. The film is taken to be this form of the crystal, though it may grow in another, or be amorphous.", "method": "Plane-wave PAW DFT in our DFT code. rev-vdW-DF2 made the structures and vibrations, from starts that learned potentials proposed, and r²SCAN+rVV10, optB88-vdW and RPBE are single points on those structures. optB88-vdW is close kin to rev-vdW-DF2, so their agreement shows little. RPBE has no dispersion, so it binds large fragments too weakly, to the slab and to each other. A star marks what is adsorbed. Energies are electronic, with no zero-point energy unless they say so. PET-MAD ran with D3 dispersion. The slab is W24Si60, with its lowest 48 atoms held, in a cell of 1.24 nm² by 27.5 Å, with a dipole correction. Its k-mesh is 2×2 shifted for structures and 3×3 for energies, which are extrapolated from a Gaussian smearing of 0.2 eV. Each energy had a search for lower electronic states. rev-vdW-DF2's also tested for a magnet, and the other methods have spin only where it found one. In a bond or a structure the slab's atoms are marked (s) and the layer's (l), and z is from the slab's highest atom under the layer alone. Atoms count as bonded within 1.22 times the sum of their covalent radii plus 0.1 Å, and hollows of different stacking aren't told apart. Wavenumbers are with the slab held still, so by the reduced mass the stretch of a bond to one of its atoms is too low, by up to about half where that atom is much the lighter. The layer is held still too, so the stretch of a heavy atom's bond to one of its light atoms can be several times too low. The layer's copies are spectators, and whatever the equation names is added to them. Every structure has that same count, which stay whole on the slab but are arranged anew, and its energy is taken against the layer alone, as its own search arranged it, which needn't be the lowest way. What is added can squeeze the spectators into the rest of a small cell, which can cost more than on a wide face at this coverage. Only a metal atom that is added, bare or in a complex, may bond to spectators, and not if one of its ligands is their like. Any other bond to one counts as another species, and so as another step. Whether such a layer would form, or last at a process's temperature, isn't tested here.", "the_layer_alone_in_rev-vdW-DF2": {"copies_by_their_bonds": {"C to 1 Si": 6}}, "known_errors": ["Against 9 binding energies of H, O and small molecules on Ru, Rh and Ir, derived from measurements, the mean absolute error was 0.33 eV (29% of the mean size) in rev-vdW-DF2, 0.49 (43%) in r²SCAN+rVV10, 0.33 (29%) in optB88-vdW and 0.29 (25%) in RPBE. In rev-vdW-DF2, all of them were too strong. RPBE's error is mostly that of NH₃ and two alkanes, which it binds too weakly or not at all. In rev-vdW-DF2, 7 differences between them of over 0.2 eV (0.61 on average) were 25% off, and 100% had the right sign. So rev-vdW-DF2 missed our pass mark (0.2 eV and 25%, with differences under 50% off and 85% right in sign). Trends between faces are barely tested. No measured case had a halogen, a precursor or a large ligand, or was on Mo or a compound.", "That check is of clean faces. Among spectators only two values were checked, water's binding among O on Ru and CO's barrier to burning among O on Rh (with 0.44 of a layer, against the measured 0.5), and the mean absolute error was 0.18 eV (20% of the mean size) in rev-vdW-DF2, 0.33 (37%) in r²SCAN+rVV10, 0.18 (21%) in optB88-vdW and 0.27 (30%) in RPBE. These are too few for a pass.", "A lower arrangement may exist. A fragment that is no step's reactant has seldom had such a start.", "Of 161 random states and tops on covered faces, a search twice as long from another seed found one lower by over 0.1 eV for 29 (18%), by 1.12 eV at most, and only a higher one for 25. It found one for 1 of the 2 that had none.", "In 14 random cases with no spin in the narrower cells, VASP's r²SCAN+rVV10 gave the saddles' heights over their two ends within 0.008 eV of this program's on average (1.0% of their mean size), and 0.04 eV at worst."], "search": "The learned potential PET-MAD relaxed 68 starts, and then 32 changes to the lowest. Some were set aside, as a spectator rose out of contact with the slab (6 starts). Another learned potential relaxed the lowest again. DFT relaxed 5 of the proposed structures.", "reaction": "3 SiH4(g) → SiH3SiHSiH3* + 2.5 H2(g)", "its_energy_eV": {"covered": {"rev-vdW-DF2": 0.22, "r²SCAN+rVV10": 0.33, "optB88-vdW": 0.09, "RPBE": 1.6, "range": "1.51 eV, 270% of their mean size (0.24 eV without RPBE)", "signs": "agree"}, "clean": {"rev-vdW-DF2": -1.13, "r²SCAN+rVV10": -1.15, "optB88-vdW": -1.16, "RPBE": -0.31}}, "rise_from_the_clean_face_eV": {"rev-vdW-DF2": 1.35, "r²SCAN+rVV10": 1.48, "optB88-vdW": 1.25, "RPBE": 1.92, "range": "0.67 eV, 45% of their mean size (0.23 eV without RPBE)", "signs": "agree"}, "in_rev-vdW-DF2": {"bonded": "Si to 1 Si", "bonded_on_the_clean_face": "Si to 1 Si", "bonds_to_the_slab_Å": {"Si5–Si(s)": [2.38]}, "own_bonds_Å": {"Si1–H2": 1.5, "Si1–H3": 1.5, "Si1–H4": 1.5, "Si1–Si5": 2.35, "Si5–H6": 1.51, "Si5–Si7": 2.35, "Si7–H8": 1.5, "Si7–H9": 1.5, "Si7–H10": 1.5}, "bader_charge_e": -0.07, "bader_charges_e": {"Si1": 1.9, "Si5": 0.64, "Si7": 1.9}, "work_function_eV": {"the_layer_alone": 4.12, "with_it": 4.37}, "wavenumbers_cm-1": "48 69 82 91 96 135 158 200 228 393 422 446 481 488 537 648 685 826 852 909 913 919 926 2056 2120 2132 2141 2145 2147 2152", "to_the_nearest_spectators_Å": ["H4–H(l) 2.23", "H6–H(l) 2.42", "Si7–H(l) 2.89"], "structure_Å": "Si1 0.00 0.00 3.60; H2 0.96 -0.16 4.74; H3 -1.37 0.18 4.16; H4 0.02 -1.27 2.81; Si5 0.61 1.81 2.23; H6 2.11 1.76 2.13; Si7 0.11 3.82 3.36; H8 0.01 4.96 2.40; H9 1.17 4.14 4.36; H10 -1.19 3.71 4.08; Si(s) -0.06 1.76 -0.05; H(l) -0.57 -3.28 2.04; H(l) 3.05 -0.46 2.30; H(l) 2.80 4.14 2.34"}, "run_times": ["a search for a fragment's layers with the learned potential PET-MAD (156 atoms): 7,983 s on 16 vCPUs (AMD EPYC).", "anneals by molecular dynamics, and relaxations with a learned potential, and not DFT (108 atoms): 103 s on one shared H100.", "relaxations with a learned potential, and not DFT, 2 runs (108 to 118 atoms): 1 to 2 s each on one shared H100.", "rev-vdW-DF2 relaxation of a slab in our DFT code, 7 runs (108 to 118 atoms): 119 to 471 s each on 16 vCPUs (AMD EPYC, Intel Xeon).", "rev-vdW-DF2 single point on a slab in our DFT code, with a search for lower electronic states, 4 runs (108 to 118 atoms): 53 to 342 s each on 16 vCPUs (AMD EPYC, Intel Xeon).", "a search for a fragment's poses with the learned potential PET-MAD (94 atoms): 392 s on 16 vCPUs (AMD EPYC).", "a search for a fragment's poses among spectators with the learned potential PET-MAD (118 atoms): 379 s on 16 vCPUs (AMD EPYC).", "r²SCAN+rVV10 single point on a slab in our DFT code, with a search for lower electronic states, 2 runs (108 to 118 atoms): 257 to 428 s each on 16 vCPUs (Intel Xeon).", "optB88-vdW single point on a slab in our DFT code, with a search for lower electronic states, 2 runs (108 to 118 atoms): 39 to 55 s each on 16 vCPUs (AMD EPYC).", "RPBE single point on a slab in our DFT code, with a search for lower electronic states, 2 runs (108 to 118 atoms): 41 to 44 s each on 16 vCPUs (AMD EPYC, Intel Xeon).", "rev-vdW-DF2 force constants of an adsorbate by finite differences in our DFT code, 2 runs (118 atoms): 316 to 420 s each on 16 vCPUs (AMD EPYC)."]}